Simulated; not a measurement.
{"formula": "Ru2Si3", "space_group": "Pbcn", "property": "electric field gradients and quadrupole couplings", "method": {"name": "r²SCAN", "program": "dft", "known_error": "In our tests on 74 crystals, 83 quadrupole couplings of various elements lay typically 10% from the measured ones, and within 25% four times in five, though small ones can be far off."}, "notes": ["The gradients are for atoms at rest. Vzz is the tensor's principal value of largest size. A coupling is the size of eQVzz/h, for the isotope's tabulated quadrupole moment Q (Stone, IAEA, INDC(NDS)-0833, 2021). A site's number counts its element's sites in the structure's order.", "The remaining notes are on the crystal's structure and ground state.", "In an intermetallic compound, boride, carbide or silicide of a transition metal, the gap in r²SCAN can be too wide as well as too narrow."], "caution": "Some of these results are doubtful; see the notes after them.", "values": {"sites": {"Ru1": {"Vzz_1e21_V_per_m2": 4.52, "asymmetry": 0.66, "Vzz_axis": "at 44° to its shortest bond (to Si)", "isotope": "101Ru", "quadrupole_coupling_size_MHz": 50.3, "highest_NQR_line_MHz": 14.1}, "Ru2": {"Vzz_1e21_V_per_m2": -9.33, "asymmetry": 0.71, "Vzz_axis": "along b", "isotope": "101Ru", "quadrupole_coupling_size_MHz": 104, "highest_NQR_line_MHz": 28.8}, "Ru3": {"Vzz_1e21_V_per_m2": 3.06, "asymmetry": 0.61, "Vzz_axis": "at 46° to its shortest bond (to Si)", "isotope": "101Ru", "quadrupole_coupling_size_MHz": 34.0, "highest_NQR_line_MHz": 9.59}, "Si1": {"Vzz_1e21_V_per_m2": -5.18, "asymmetry": 0.55}, "Si2": {"Vzz_1e21_V_per_m2": 7.5, "asymmetry": 0.84}, "Si3": {"Vzz_1e21_V_per_m2": -5.28, "asymmetry": 0.33}}}, "structure": {"cell": {"a": 11.084, "b": 8.946, "c": 5.537}, "sites": [["Ru", "4c", 0, 0.0399, 0.25], ["Ru", "4c", 0, 0.5761, 0.25], ["Ru", "8d", 0.2457, 0.1877, 0.2372], ["Si", "8d", 0.0739, 0.2061, 0.9427], ["Si", "8d", 0.1328, 0.3971, 0.3964], ["Si", "8d", 0.1792, 0.0631, 0.5869]], "relaxed_in": "r²SCAN", "starting_structure": "a calculated one from the Materials Project"}, "ground_state": {"method": "r²SCAN", "program": "dft", "energy_above_hull_meV_per_atom": 0, "magnetic_order": "none"}, "notes_on_the_results": {"notes": ["By Löwdin's projections, Ru1's d orbitals hold 7.55 electrons, and dxy + dx²−y² − (dxz + dyz)/2 − dz² is +0.02, with z along the axis of Vzz; Ru2's d orbitals hold 7.59 electrons, and dxy + dx²−y² − (dxz + dyz)/2 − dz² is −0.05, with z along the axis of Vzz; Ru3's d orbitals hold 7.54 electrons, and dxy + dx²−y² − (dxz + dyz)/2 − dz² is +0.03, with z along the axis of Vzz. These counts move charge from anions to cations, so they compare only between sites with like neighbours, and to about 0.03 electron. A positive imbalance makes Vzz more positive, but uneven p orbitals, which aren't counted, often outweigh it.", "Where the asymmetry is near 1, Vzz's sign and axis say little.", "The remaining notes are on the crystal's structure and ground state.", "Learned potentials relaxed some other structures of this formula and put them higher, and DFT didn't calculate them, so one may still be lower."]}, "run_times": {"this_property": ["r²SCAN single point with electric field gradients (40 atoms, 90 k-points): 22 s on 16 vCPUs (Intel Xeon).", "r²SCAN single point (40 atoms, 90 k-points): 30 s on 16 vCPUs (AMD EPYC).", "Together these used 14 vCPU-minutes."]}}